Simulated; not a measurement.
{"film": "amorphous In–Ga–Mg oxide (In:Ga:Mg = 1:1:1)", "defect": "one added H", "series": "Added H atoms in amorphous In–Ga–Mg oxide (In:Ga:Mg = 1:1:1), from site to site", "method": "Plane-wave PAW DFT in our DFT code, at the one k-point (¼, ¼, ¼) and at the film's own fixed lattice. r²SCAN found the structures, with the middle of a smooth cutoff at 330 eV in the searches and then at 540 eV. HSE06, DD-PBE0 and HISS are single points at those structures, at 510 eV. DD-PBE0 has 1/ε∞ = 0.3 of exact exchange, by the film's calculated ε∞, and HISS is a double range-separated hybrid. An even number of electrons was relaxed without spin, and then tested for a lower magnetic state in r²SCAN, but in the hybrids only at saddles with a narrow gap. \"HSE06, relaxed\" is no single point, but has each structure converged again in HSE06. At each charge DFT relaxed starting structures about the site, and for a full shell that stayed there a learned potential proposed more. The lowest form at the site was taken, which needn't be the lowest in the cell. Where hops were searched, it then settled, step by step, into any lower minimum that it reaches with its electrons kept, either over less than 0.2 eV or, if that minimum is no hop away, by a way no higher than its lowest hop. Values are for the settled form unless they say otherwise. H was searched throughout one sphere, of radius 3.5 Å about an O, so its forms lie at different places. At +1 it's a hydroxyl. At −1 it was searched as H⁻ on metal, and separately as a hydroxyl beside two electrons that metals trap within 4.2 Å of the H, and a level takes the lower of those in each method unless it says otherwise. That second search mostly began by drawing two metals together as the O between them made way, or by making room for a lone pair on any Sn, Sb or Ge. It had no learned potential, hops or settling, so how fast its form arises is unknown, and charge 0 wasn't started from it. A formation energy has the Fermi level at the conduction edge, counts O from ½O₂ and H from ½H₂ at rest, and has Kumagai and Oba's correction for a charge's images. A level (q/q′) is the Fermi level at which those charges tie. Levels are counted from the same method's conduction edge in the perfect cell, with its atoms at rest, so a negative one is in the gap and a positive one in the band. That edge is at Γ, from a 2×2×2 mesh. Electrons that spread over more than a quarter of the atoms are the band's, and give no value. Atoms' shares and charges, lengths and harmonic wavenumbers are r²SCAN's. A free energy adds the ideal gas and three modes for each atom that comes or goes, and no other change in the film's vibrations or edges. To see whether the glass itself had relaxed, each full shell's form was undone, with any missing O put back in the best of up to 25 holes. A form one hop away wasn't, and may include such a gain. It's the end of one of the lowest few hops, and others may end lower. A metal counts as bonded to O and to H within 2.65 and 2.45 Å for In, 2.35 and 2.2 Å for Ga and 2.65 and 2.45 Å for Mg. A bond to O is broken or made if it passes that by 0.15 Å on both sides. Coordinates are in Å from the O, the vacant site, the H or the middle of two H.", "film's_making": "The film is modelled by 6 cubic and periodic cells of 154 atoms, with no surface and no hydrogen of their own. They're fully oxidised (In at +3, Ga at +3, Mg at +2), so no cation dopes them, and they have no carriers. A learned potential cooled each from a melt, at 30 K/ps from 1,900 to 700 K, at no pressure. Its cations began mixed at random, and cells so small can't show whether they would separate. r²SCAN relaxed the cells to zero pressure, though a cube keeps a shear stress, mostly of 1 to 2 GPa, and aged them: it put a vacancy (neutral, and +2) or a proton at each O, or a hydride beside each metal atom, relaxed, undid that and relaxed again, and kept forms that were over 0.04 eV lower with no O–O or metal–metal bond. A wider search can still find lower ones. A sputtered or ALD film isn't made so, and its structure may differ.", "known_errors": "A random sample of defects was repeated, across some tens of amorphous oxides of In or Sn with various other cations. At the same structures, 34 r²SCAN levels differed in VASP by 0.03 eV, and 70 formation energies by 0.05 (root mean squares; 2 and 4% of the gap). From each method's conduction edge, 136 levels lay on average 0.53 eV higher in r²SCAN than in the RPA with G₀W₀'s edge, and 0.38 higher in HSE06 (20 and 14% of G₀W₀'s gap). DD-PBE0's and HISS's differed from the RPA's by 2 and 4% of it (root mean squares), though their gaps are 19 and 23% wider. None of those was a one-electron level, or that of a hydroxyl's own search. At 16 sites in ten oxides with other cations than In, Ga and Zn, about 50% more starts were added to r²SCAN's search for a hydroxyl at −1. Fourteen kept their energy within 0.05 eV. One came out 0.09 eV higher, and one 0.74 lower, which lowers its level by about a third of r²SCAN's gap. The following tests are of the same methods in amorphous In–Ga–Zn oxides. At 34 sites r²SCAN's search was repeated with twice the effort and another seed. Of their 60 forms, 49 kept their energy within 0.05 eV. Seven came out lower, by up to 0.4 eV (about 30% of r²SCAN's gap), and four higher, by up to 0.75. Forms in five compositions were relaxed again in cells eight times as large, in r²SCAN at the lower cutoff and with no new search. Some bare vacancies then gave their electrons to the band, and fell by 0.4 to 1.5 eV (30% of r²SCAN's gap or more), so the small cell can hold forms that a film wouldn't. They were all three neutral ones whose filled level lay within 0.3 eV of the conduction edge, three of 13 from there to 0.7, and seven of nine at +1 within 0.6, but none of 13 deeper forms. With electrons kept at the defect, 39 levels moved by 0.05 eV (root mean square; 4% of that gap), and 81 formation energies by 0.06, but 20 others, in which more than five atoms move over 0.5 Å, by 0.18 (15%). Those tests were made before the hydroxyl was searched at −1. With about twice the starts its energy stayed within 0.05 eV at 17 of 24 sites, fell at six, by up to 0.3 eV (about 25% of r²SCAN's gap), and rose at one, by 0.4. A site then also starts from the whole cell's other minima, which lowered about one in eight, by a median of 0.3 eV and up to 1.2. Others may be missed by as much. In cells eight times as large, 20 forms with two electrons trapped beside one H were relaxed again too. Five of the nine whose filled level lay over r²SCAN's conduction edge or within 0.3 eV of it gave them to the band, but none of 11 deeper ones. With their electrons kept, their levels moved by 0.05 eV (root mean square; 3% of r²SCAN's gap). With the hydroxyl, 13 r²SCAN levels differed in VASP by 0.02 eV (2% of the gap), and 11 lay on average 0.57 eV over the RPA's, HSE06's 0.36 over, DD-PBE0's 0.04 under and HISS's 0.06 over (19, 12, 1 and 2% of G₀W₀'s gap). The correction for images puts its whole charge at the H, which by a model of two point charges lowers its level by about 0.02 eV.", "lab_check": "Nothing that this method gives for defects in this film has been checked against measurements. Against six measured amorphous oxides with Sn or Mg, HSE06's gaps were on average 31% too narrow, and HISS's and DD-PBE0's 12 and 15% off (root mean squares). What follows is of the same method in oxides of In, Ga and Zn alone. We found no measured thermodynamic level or formation energy of this defect in an amorphous film, so those and their trends with composition are unchecked. r²SCAN and HSE06 make H a shallow donor in crystalline ZnO, In₂O₃ and β-Ga₂O₃, as H or muonium is observed to be, while DD-PBE0 and HISS put its (+1/−1) level 0.3 eV under β-Ga₂O₃'s conduction edge. In dense amorphous InGaZnO₄ each method makes the lowest H⁺ stabler than the lowest H⁻ up to the conduction edge, in all eight cells, and in HSE06 no neutral atom was stable at any of 58 sites, as measured carriers and muons imply. A hydroxyl beside two trapped electrons, which was searched after that check, is stabler than the cell's lowest H⁺ at the edge in one of them in DD-PBE0 and HISS, and in none in r²SCAN or HSE06. With no bar set, H⁻'s filled level there (at the 50 or so sites where it stood out from the valence band) was on average 27% shallower in HSE06 than a measured state that grows with H but may be OH's, and 3 to 6% deeper in HISS and DD-PBE0. Five of hydrogen's harmonic wavenumbers in crystalline ZnO and In₂O₃ were 5.3% from measured ones in r²SCAN (root mean square, with the stretches' anharmonicity taken out), which just misses our bar of 5%. HSE06's gap of amorphous InGaZnO₄ is 21% under measured ones, and DD-PBE0's and HISS's are 8 to 9% over.", "cell": {"atoms": "In22 Ga22 Mg22 O88", "side_Å": 12.46, "film's_density_g/cm³": 5.2}, "site": "cell 4, site 123, an O that was chosen at random, apart from its cell's others", "cell's_gap_eV": {"r²SCAN": 1.87, "HSE06": 2.9, "DD-PBE0": 4.09, "HISS": 3.84, "HSE06, relaxed": 2.98}, "calculated_static_permittivity_in_the_correction": 12.0, "charges": [{"charge": "+1", "starting_structures": "57, of which 18 went to another place or bonding", "hydrogen_is": "a hydroxyl", "hydrogen": [{"nearest_O_Å": 1.005, "next_O_Å": 1.57, "between_those_O_Å": 2.54, "nearest_O's_metals": "Ga at 1.96 Å (5 O), In at 2.14 Å (5 O), In at 2.28 Å (5 O)", "Bader_charge_e": 0.62}], "from_the_chosen_site_Å": 2.65, "film's_change": {"furthest_move": "In by 0.27 Å"}, "atoms_within_3.5_Å_xyz": "H 0.00 0.00 0.00; O -0.25 -0.44 -0.87; O 0.73 0.93 1.03; In 1.11 1.15 -1.78; Ga -0.91 1.53 1.76; Ga -0.58 -2.37 -0.75; In 2.02 -0.75 1.40; O -2.32 0.98 0.64; In -2.20 0.29 -1.36; O 1.15 -2.34 0.34; O -0.79 2.00 -1.95; O 2.50 -0.47 -1.80; O -2.37 -1.87 -1.38", "H's_wavenumbers_cm⁻¹": [2892, 1165, 1068], "formation_energy_eV": {"r²SCAN": 0.09, "HSE06": 0.23, "DD-PBE0": 0.71, "HISS": 0.56, "HSE06, relaxed": 0.28}, "of_which_the_images'_correction_in_r²SCAN_eV": 0.14, "a_lower_form_one_hop_away": {"hop": "the proton moves to another O", "barrier_in_r²SCAN_eV": 0.24, "formation_energy_eV": {"r²SCAN": -0.25, "HSE06": -0.05, "DD-PBE0": 0.44, "HISS": 0.28, "HSE06, relaxed": -0.03}}, "to_add_for_a_free_energy_eV": {"for its H, against 0.05 bar of H₂": {"100 °C": 0.44}}}, {"charge": "0", "searched_without": "any start from the hydroxyl beside trapped electrons, which with one electron may be a form too, and the lowest", "starting_structures": "2, of which 1 gave electrons to the conduction band", "hydrogen_is": "unbonded H", "hydrogen": [{"nearest_O_Å": 2.38, "Bader_charge_e": -0.03}], "from_the_chosen_site_Å": 3.14, "film's_change": {"furthest_move": "O by 0.04 Å"}, "formation_energy_eV": {"r²SCAN": 2.1, "HSE06": 2.28, "DD-PBE0": 2.29, "HISS": 2.3, "HSE06, relaxed": 2.27}}, {"charge": "−1", "searched_as": "H⁻ on metal", "starting_structures": "45, of which 4 went to another place or bonding and 4 gave electrons to the conduction band", "hydrogen_is": "H on metal", "hydrogen": [{"nearest_O_Å": 2.481, "its_metals": "In at 1.92 Å (4 O), Ga at 1.94 Å (4 O)", "Bader_charge_e": -0.48}], "from_the_chosen_site_Å": 2.94, "film's_change": {"furthest_move": "In by 0.40 Å"}, "atoms_within_3.5_Å_xyz": "H 0.00 0.00 0.00; In 1.83 -0.12 -0.57; Ga -0.56 1.84 -0.26; O 1.10 1.84 -1.24; O -0.86 2.06 1.55; O 2.29 -0.78 1.41; O -2.05 1.45 -1.35; O 1.49 -1.93 -1.68; O 0.06 -0.06 -2.99; O -2.72 -0.43 1.17; O -0.16 -2.60 1.60; Ga -1.80 -1.82 1.92; Ga -0.24 -1.88 -2.74; In 0.73 -3.29 -0.13", "H's_wavenumbers_cm⁻¹": [1244, 920, 668], "highest_filled_Kohn–Sham_level_with_over_8%_on_H,_where_near_or_over_the_valence_edge_eV": {"r²SCAN": -1.61, "HSE06": -2.42, "DD-PBE0": -3.54, "HISS": -3.18, "HSE06, relaxed": -2.43}, "formation_energy_eV": {"r²SCAN": 0.79, "HSE06": 0.72, "DD-PBE0": 0.24, "HISS": 0.46, "HSE06, relaxed": 0.67}, "of_which_the_images'_correction_in_r²SCAN_eV": 0.13, "to_add_for_a_free_energy_eV": {"for its H, against 0.05 bar of H₂": {"100 °C": 0.29, "250 °C": 0.41}}}, {"charge": "−1", "searched_as": "a hydroxyl beside two trapped electrons", "starting_structures": "85, of which 8 gave electrons to the conduction band, 17 went to another place or bonding and 8 trapped their charge elsewhere in the film", "hydrogen_is": "a hydroxyl", "hydrogen": [{"nearest_O_Å": 0.961, "next_O_Å": 2.44, "between_those_O_Å": 3.0, "nearest_O's_metals": "Ga at 2.01 Å (5 O), In at 2.18 Å (5 O)", "Bader_charge_e": 0.55}], "trapped_electrons": {"of_the_highest_filled_level": "In with 3 O has 24% (and gains 0.78 e), In with 4 O has 12% (and gains 0.39 e)", "closest_of_those_metals": "In–In at 2.97 Å, against 3.52 in the perfect film"}, "from_the_chosen_site_Å": 3.45, "film's_change": {"furthest_move": "O by 3.10 Å", "move_over_0.5_Å": "3 O, 1 In and 1 Mg", "bonds_broken": "5 In–O and 2 Mg–O", "bonds_made": "3 In–O and 1 Ga–O"}, "atoms_within_3.5_Å_xyz": "H 0.00 0.00 0.00; O 0.15 0.13 -0.94; Ga -0.28 2.09 -1.12; O 0.10 -2.29 0.84; O -0.44 2.35 0.71; Ga -1.59 -1.57 1.12; O -2.53 -0.16 0.39; O -0.85 -0.38 2.50; In 2.28 0.10 -1.40; O 2.61 -0.40 0.63; In 1.08 -1.24 2.42; Mg -0.42 1.70 2.52; In 0.97 -2.97 -0.91; O 1.46 2.08 -2.03; O 1.50 0.77 2.89; O -1.78 1.80 -2.23; O 1.77 -1.65 -2.52", "H's_wavenumbers_cm⁻¹": [3819, 729, 634], "trapped_electrons'_Kohn–Sham_level_eV": {"r²SCAN": -1.41, "HSE06": -2.07, "DD-PBE0": -3.13, "HISS": -2.67, "HSE06, relaxed": -2.12}, "formation_energy_eV": {"r²SCAN": 0.33, "HSE06": 0.18, "DD-PBE0": -0.28, "HISS": 0.01, "HSE06, relaxed": 0.14}, "of_which_the_images'_correction_in_r²SCAN_eV": 0.09, "to_add_for_a_free_energy_eV": {"for its H, against 0.05 bar of H₂": {"100 °C": 0.44}}, "relaxed_at_+1,_in_r²SCAN_at_the_lower_cutoff": {"over_the_form_given_at_+1_eV": 0.96, "film's_furthest_atom_from_its_first_place_Å": 3.07}}], "level_(+1/−1)_from_the_conduction_edge_eV": {"r²SCAN": 0.12, "HSE06": -0.03, "DD-PBE0": -0.49, "HISS": -0.28, "HSE06, relaxed": -0.07}, "that_level_with_each_form_at_−1_eV": {"searched as H⁻ on metal": {"r²SCAN": 0.35, "HSE06": 0.25, "DD-PBE0": -0.23, "HISS": -0.05, "HSE06, relaxed": 0.2}, "searched as a hydroxyl beside two trapped electrons": {"r²SCAN": 0.12, "HSE06": -0.03, "DD-PBE0": -0.49, "HISS": -0.28, "HSE06, relaxed": -0.07}}, "that_level_with_the_lower_forms_one_hop_away_eV": {"r²SCAN": 0.29, "HSE06": 0.12, "DD-PBE0": -0.36, "HISS": -0.13, "HSE06, relaxed": 0.09}, "stable_charge_at_the_conduction_edge,_before_any_hop": {"r²SCAN": "+1", "HSE06": "−1", "DD-PBE0": "−1", "HISS": "−1", "HSE06, relaxed": "−1"}, "those_methods_agree_on_it": false, "notes": ["In HSE06 and relaxed HSE06, the other charge is the stable one after that hop.", "In the second form at −1, the film doesn't go back once the defect is undone, but in r²SCAN stays 1.68 eV over where it began."], "note_on_the_runs": "A run of rough relaxations has up to four, with the time of all and the steps of the longest.", "run_times": ["rough r²SCAN relaxations of a search, in our DFT code, 56 runs (154 to 155 atoms): 50 to 1,567 s each on 4 vCPUs (AMD EPYC, Intel Xeon).", "relaxations with a learned potential, and not DFT, 2 runs (155 atoms): 6 to 8 s each on one shared H100.", "r²SCAN relaxation and single point, in our DFT code, 6 runs (154 to 155 atoms): 197 to 551 s each on 8 vCPUs (AMD EPYC, Intel Xeon).", "single points in HSE06, DD-PBE0, HISS, with the search for lower states, in our DFT code, 5 runs (154 to 155 atoms): 39 to 68 s each on one H100.", "HSE06 relaxation and single point, in our DFT code, 5 runs (154 to 155 atoms): 20 to 35 s each on one H100.", "r²SCAN force constants by finite differences, in our DFT code, 3 runs (155 atoms): 260 to 600 s each on 8 vCPUs (AMD EPYC, Intel Xeon).", "the molecule H₂ in each method, in our DFT code (2 atoms): 104 s on 8 vCPUs (AMD EPYC).", "single points in r²SCAN, HSE06, DD-PBE0, HISS, with the search for lower states, in our DFT code (154 atoms): 97 s on one H100.", "single points in HSE06, with the search for lower states, in our DFT code (154 atoms): 34 s on one H100."]}